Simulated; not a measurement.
{"step": "H2* + O* → OH* + H*", "covered_by": "O*, 12 in the cell, or 10.7 a nm²", "face": "Mo(110)", "about": "Part of a network of reactions for the thermal atomic layer deposition of Mo on itself. The slab was cut from the crystal at rev-vdW-DF2's lattice (a = 3.149 Å), and is 6.7 Å thick, with its lowest 50% of atoms held. In rev-vdW-DF2's tests of this slab with Cl, CO and an adatom, a finer k-mesh than the energies' moved an energy of adsorption by up to 0.03 eV (1.5%), a wider cell (where the site was the same) by 0.02 eV (0.8%), and more held layers by 0.02 eV (0.9%), where the percentages are of those energies' mean size. ", "method": "Plane-wave PAW DFT in our DFT code. rev-vdW-DF2 made the structures and vibrations, from starts that learned potentials proposed, and r²SCAN+rVV10, optB88-vdW and RPBE are single points on those structures. optB88-vdW is close kin to rev-vdW-DF2, so their agreement shows little. RPBE has no dispersion, so it binds large fragments too weakly, to the slab and to each other. A star marks what is adsorbed. Energies are electronic, with no zero-point energy unless they say so. PET-MAD ran with D3 dispersion. The slab is Mo64, with its lowest 32 atoms held, in a cell of 1.12 nm² by 22.5 Å, with a dipole correction. Its k-mesh is 2×2 shifted for structures and 3×3 for energies, which are extrapolated from a Gaussian smearing of 0.2 eV. Each energy had a search for lower electronic states. rev-vdW-DF2's also tested for a magnet, and the other methods have spin only where it found one. In a bond or a structure the slab's atoms are marked (s) and the layer's (l), and z is from the slab's highest atom under the layer alone. Atoms count as bonded within 1.22 times the sum of their covalent radii plus 0.1 Å, and hollows of different stacking aren't told apart. Wavenumbers are with the slab held still, so by the reduced mass the stretch of a bond to one of its atoms is too low, by up to about half where that atom is much the lighter. The layer is held still too, so the stretch of a heavy atom's bond to one of its light atoms can be several times too low. The layer's copies are spectators, and whatever the equation names is added to them. Every structure has that same count, which stay whole on the slab but are arranged anew, and its energy is taken against the layer alone, as its own search arranged it, which needn't be the lowest way. What is added can squeeze the spectators into the rest of a small cell, which can cost more than on a wide face at this coverage. Only a metal atom that is added, bare or in a complex, may bond to spectators, and not if one of its ligands is their like. Any other bond to one counts as another species, and so as another step. Whether such a layer would form, or last at a process's temperature, isn't tested here. Each reactant and product is at its lowest found, in a cell of its own with the whole layer. But H2* was sought by landing the free molecule, so a lower form may lie behind a barrier. A path may pass through such a form, and the values still count from the given one.", "the_layer_alone_in_rev-vdW-DF2": {"copies_by_their_bonds": {"O to 3 Mo": 11, "O to 4 Mo": 1}}, "search": "The learned potential PET-MAD began 18 scans and 40 guesses with the bonds half made, tried tops in 80 further arrangements of the spectators, and refined the lowest. DFT tried 3 of its lowest paths, and a lower one may exist. Moves between sites, of the spectators too, are taken to be faster than the step.", "known_errors": ["Against 15 barriers of small molecules on Ru, Rh, Ir and NiAl, derived from measurements (three are those of functionals that match molecular beams, one of them RPBE), the mean absolute error was 0.41 eV (46% of the mean size) in rev-vdW-DF2, 0.50 (55%) in r²SCAN+rVV10, 0.35 (39%) in optB88-vdW and 0.16 (18%) in RPBE. On average rev-vdW-DF2 put the 7 from the gas 0.56 eV (77%) too low, the 5 splittings on the surface 0.29 eV (31%) too low and the 3 recombinations 0.28 eV (22%) too high. In rev-vdW-DF2, 29 differences between them of over 0.2 eV (0.87 on average) were 58% off, and 86% had the right sign. So rev-vdW-DF2 missed our pass mark (0.2 eV and 25%, with differences under 50% off and 85% right in sign). RPBE met it. Trends between faces are barely tested. No measured case had a halogen, a precursor or a large ligand, or was on Mo or a silicide.", "That check is of clean faces. Among spectators only two values were checked, water's binding among O on Ru and CO's barrier to burning among O on Rh (with 0.44 of a layer, against the measured 0.5), and the mean absolute error was 0.18 eV (20% of the mean size) in rev-vdW-DF2, 0.33 (37%) in r²SCAN+rVV10, 0.18 (21%) in optB88-vdW and 0.27 (30%) in RPBE. These are too few for a pass.", "A lower arrangement may exist. A fragment that is no step's reactant has seldom had such a start.", "Of 161 random states and tops on covered faces, a search twice as long from another seed found one lower by over 0.1 eV for 29 (18%), by 1.12 eV at most, and only a higher one for 25. It found one for 1 of the 2 that had none.", "In 14 random cases with no spin in the narrower cells, VASP's r²SCAN+rVV10 gave the saddles' heights over their two ends within 0.008 eV of this program's on average (1.0% of their mean size), and 0.04 eV at worst."], "outcome": "The top is a saddle that was converged on DFT's forces, with a negative curvature along its mode. DFT relaxations from its two sides gave the structures before and after it. Those could stop at 0.05 eV/Å, so either may be a shelf and no true minimum.", "top_above_the_reactants_eV": {"covered": {"rev-vdW-DF2": 1.37, "r²SCAN+rVV10": 1.43, "optB88-vdW": 1.37, "RPBE": 1.51, "range": "0.14 eV, 10% of their mean size (0.06 eV without RPBE)"}}, "top_above_the_products_eV": {"covered": {"rev-vdW-DF2": 1.55, "r²SCAN+rVV10": 1.66, "optB88-vdW": 1.56, "RPBE": 1.6, "range": "0.11 eV, 7% of their mean size (0.11 eV without RPBE)"}}, "reaction_energy_eV": {"covered": {"rev-vdW-DF2": -0.18, "r²SCAN+rVV10": -0.23, "optB88-vdW": -0.19, "RPBE": -0.09, "range": "0.14 eV, 81% of their mean size (0.05 eV without RPBE)", "signs": "agree"}, "clean": {"rev-vdW-DF2": 0.11, "r²SCAN+rVV10": 0.04, "optB88-vdW": 0.12, "RPBE": 0.15}}, "rates": {"about": "By transition-state theory, at kT/h over the highest in free energy of the top and the two sides, with no tunnelling, diffusion or count of equivalent paths. Where two fragments meet, a constant is per site, and is to be multiplied by both coverages. The adsorbate's atoms vibrate harmonically on a rigid slab, with imaginary modes and those under 50 cm⁻¹ raised to that, which understates the entropy of what is loosely bound. They leave out the layer's own vibrations and the entropy of its arrangements.", "°C": [200, 300, 400], "forward": {"rev-vdW-DF2_zero_point_change_to_the_top_eV": -0.05, "rev-vdW-DF2_prefactor_over_the_top_at_300_°C_per_s": "5.1e+12", "log10_rate_constant_per_s": {"rev-vdW-DF2": [-1.3, 1.2, 2.9], "r²SCAN+rVV10": [-1.9, 0.6, 2.4], "optB88-vdW": [-1.3, 1.1, 2.9], "RPBE": [-2.8, -0.1, 1.8], "range": [1.5, 1.3, 1.1], "range_without_RPBE": [0.6, 0.6, 0.5]}}, "backward": {"rev-vdW-DF2_zero_point_change_to_the_top_eV": -0.13, "rev-vdW-DF2_prefactor_over_the_top_at_300_°C_per_s": "8.8e+12", "log10_rate_constant_per_s": {"rev-vdW-DF2": [-2.2, 0.5, 2.4], "r²SCAN+rVV10": [-3.3, -0.5, 1.6], "optB88-vdW": [-2.3, 0.4, 2.3], "RPBE": [-2.7, 0.1, 2.0], "range": [1.1, 1.0, 0.8], "range_without_RPBE": [1.1, 1.0, 0.8]}}}, "in_rev-vdW-DF2": {"apart": {"H2*": "H to 1 Mo (×2)", "O*": "O to 3 Mo", "H*": "H to 2 Mo", "OH*": "O to 3 Mo"}, "along_the_path": {"before": {"eV_against_the_top_on_the_structures_mesh": -0.58, "parting_H1–H2_Å": 0.84, "forming_H1–O3_Å": 2.47, "bonded": "H to 1 Mo (×2); O to 3 Mo"}, "top": {"eV_against_the_top_on_the_structures_mesh": 0.0, "parting_H1–H2_Å": 1.07, "forming_H1–O3_Å": 1.27, "bonded": "H to 1 Mo (×2); O to 3 Mo"}, "after": {"eV_against_the_top_on_the_structures_mesh": -1.13, "parting_H1–H2_Å": 3.13, "forming_H1–O3_Å": 0.98, "bonded": "H to 3 Mo; O to 3 Mo"}}, "at_the_top": {"bonds_to_the_slab_Å": {"H1–Mo(s)": [1.94], "H2–Mo(s)": [1.86], "O3–Mo(s)": [2.04, 2.1, 2.2]}, "bader_charge_e": -0.95, "bader_charges_e": {"H1": 0.36, "H2": -0.31, "O3": -1.0}, "work_function_eV": {"the_layer_alone": 5.94, "with_it": 5.96}, "wavenumbers_cm-1": "1316i 322 344 406 511 925 973 1508 1675", "to_the_nearest_spectators_Å": ["O3–O(l) 2.73", "O3–O(l) 2.74", "O3–O(l) 2.77"], "structure_Å": "H1 0.00 0.00 1.67; H2 0.17 -1.05 1.51; O3 -0.19 1.18 1.24; Mo(s) -0.53 -0.51 -0.13; Mo(s) -1.50 2.07 -0.05; Mo(s) 1.21 2.01 -0.08; O(l) -2.92 1.20 1.14; O(l) 2.54 1.02 1.07; O(l) -1.25 3.73 1.12"}}, "doubts": ["Some of these results are doubtful; see the notes after them."], "notes_on_the_results": {"doubts": ["On PET-MAD 17 of 40 starts of H2* on the clean face broke up, so it may split as it lands. Its state is only the lowest that stayed whole."]}, "run_times": ["a search for a fragment's layers with the learned potential PET-MAD (89 atoms): 1,288 s on 16 vCPUs (AMD EPYC).", "anneals by molecular dynamics, and relaxations with a learned potential, and not DFT (76 atoms): 125 s on one shared H100.", "relaxations with a learned potential, and not DFT (76 atoms): 2 s on one shared H100.", "rev-vdW-DF2 relaxation of a slab in our DFT code, 5 runs (76 atoms): 40 to 100 s each on 16 vCPUs (AMD EPYC).", "rev-vdW-DF2 single point on a slab in our DFT code, with a search for lower electronic states, 3 runs (76 to 79 atoms): 17 to 321 s each on 16 vCPUs (AMD EPYC).", "a search for a fragment's poses with the learned potential PET-MAD (66 atoms): 113 s on 16 vCPUs (AMD EPYC).", "a search for a step's saddles with the learned potential PET-MAD, 2 runs (67 to 79 atoms): 449 to 1,162 s each on 16 vCPUs (AMD EPYC).", "a search for a fragment's poses among spectators with the learned potential PET-MAD (78 atoms): 198 s on 16 vCPUs (AMD EPYC).", "rev-vdW-DF2 search for a saddle and its ends in our DFT code, with the learned potential PET-MAD choosing the steps (79 atoms): 988 s on 16 vCPUs (AMD EPYC).", "r²SCAN+rVV10 single point on a slab in our DFT code, with a search for lower electronic states, 2 runs (76 to 79 atoms): 117 to 151 s each on 16 vCPUs (AMD EPYC).", "optB88-vdW single point on a slab in our DFT code, with a search for lower electronic states, 2 runs (76 to 79 atoms): 35 to 42 s each on 16 vCPUs (AMD EPYC).", "RPBE single point on a slab in our DFT code, with a search for lower electronic states, 2 runs (76 to 79 atoms): 30 to 31 s each on 16 vCPUs (AMD EPYC).", "rev-vdW-DF2 force constants of an adsorbate by finite differences in our DFT code (79 atoms): 201 s on 16 vCPUs (AMD EPYC)."]}